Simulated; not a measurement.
{"formula": "Ba3Sn2", "space_group": "P4_32_12", "property": "doping limits", "method": {"name": "r²SCAN supercells of the charged native defects, at one k-point, corrected for their size, and set against HSE06's band edges", "program": "VASP 6.6.1, with our DFT code for the band edges and the permittivity, and pydefect 0.10.1 for the correction", "known_error": "Where two crystals' limits differed by 0.75 eV or more, the one with the lower value had reached the higher measured carrier density in 26 of 26 p-type pairs, mostly against three oxides, and 36 of 47 n-type ones, and in wide gaps the limits can be too hopeful by 0.7 eV or more."}, "notes": ["A limit is the Fermi level at which the first of these native defects costs nothing, and says nothing of whether a dopant dissolves or is shallow."], "structure": {"cell": {"a": 6.68, "c": 18.021}, "sites": [["Ba", "4a", 0.1765, 0.1765, 0], ["Ba", "8b", 0.0834, 0.3411, 0.386], ["Sn", "8b", 0.0851, 0.1723, 0.7974]], "relaxed_in": "r²SCAN", "starting_structure": "a calculated one from the Materials Project"}, "values": {"host_band_gap_eV": 0.75, "p_type_limit_above_valence_band_eV": -0.33, "n_type_limit_below_conduction_band_eV": -0.17, "growth_for_these_limits": "the best for each doping"}, "ground_state": {"method": "r²SCAN", "program": "our DFT code", "energy_above_hull_meV_per_atom": 0, "magnetic_order": "none"}, "notes_on_the_results": {"notes": ["The limits are from vacancies of Ba and Sn; interstitial Ba and Sn; the antisites Ba on Sn and Sn on Ba. Net charges are in brackets, with any spin. The elements' usual charges are no guide here, so each is taken with its electrons paired at growing charges of both signs, up to one that is too great for it, and beyond 4 only as far as its ions' full charges lead. One that involves only Ba keeps its usual charge, though. Unpaired electrons are tried where one of those states has a level for them. A listed state needn't be the defect's stable one anywhere in the gap, and at a high charge may include carriers that the host traps beside it. A defect that rebuilds its bonds in a way that wasn't calculated may cost less, which would make a limit too hopeful. The supercell has 80 atoms, and its images lie 13.4 Å apart. There, at one mean-value k-point, away from Γ, VASP relaxed 69 defect structures with PBEsol, and then, with r²SCAN, each defect's best at each charge that it held. A relaxation stops, often at its first step in the second functional, once it is predicted to gain under 4 meV more in the first or 8 meV in the second, and that gain is counted. One that runs out of steps may have up to 50 meV left. The size correction (after Kumagai and Oba) uses a static permittivity of 27 to 28 by axis.", "Aligned by the mean electrostatic potential, HSE06's valence-band top lies 0.14 eV below r²SCAN's, and its conduction-band bottom 0.01 eV below r²SCAN's, whose gap is 0.62 eV with the supercell's settings. These values leave out spin–orbit coupling, which narrows the ground state's gap by 0.03 eV. The chemical potentials are bounded by the crystal's competing phases, calculated in our DFT code with r²SCAN at 0 K. Any lower form of its own formula is ignored.", "p-type limit: −0.33 eV, counted from the valence-band top into the gap, and so inside the band. Only with the Fermi level there would the Sn vacancy (2+) cost nothing. This is in the growth that favours p-type doping most, with chemical potentials, counted from the elements at 0 K, of −0.63 eV for Ba and −1.06 eV for Sn, in equilibrium with solid BaSn from the Materials Project.", "In that growth, with the Fermi level at the valence-band top, the formation energies, in the order in which the donors would pin it, are 0.67 eV for the Sn vacancy (2+), 2.50 eV for Ba on Sn (4+), 2.16 eV for Ba on Sn (3+, spin 1/2), 1.58 eV for interstitial Ba (2+), 1.76 eV for interstitial Sn (2+), 2.24 eV for Ba on Sn (2+, spin 1), 1.74 eV for interstitial Sn (+, spin 1/2) and 2.46 eV for Ba on Sn (+, spin 1/2). Where a defect costs more at a greater charge, by these energies it never takes that charge with the Fermi level in the gap. Around the Sn vacancy (2+), its nearest Sn (at first 2.97 Å away) moves about 0.3 Å inwards, and its 2 nearest Ba (at first 3.55 Å away) move by under 0.05 Å on average.", "n-type limit: −0.17 eV, counted from the conduction-band bottom into the gap, and so inside the band. Only with the Fermi level there would the Ba vacancy (2−) cost nothing. By HSE06's edges that is too near the edge to tell whether n-type doping is hindered. This is in the growth that favours n-type doping most, with chemical potentials, counted from the elements at 0 K, of −0.60 eV for Ba and −1.11 eV for Sn, in equilibrium with solid Ba₂Sn from the Materials Project.", "In that growth, with the Fermi level at the conduction-band bottom, the formation energies, in the order in which the acceptors would pin it, are 0.34 eV for the Ba vacancy (2−), 0.62 eV for Sn on Ba (2−), 0.93 eV for the Ba vacancy (−, spin 1/2), 1.99 eV for interstitial Sn (2−), 1.12 eV for Sn on Ba (−, spin 1/2), 2.14 eV for interstitial Sn (−, spin 1/2) and 2.88 eV for Ba on Sn (−, spin 1/2). Around the Ba vacancy (2−), its 6 nearest Ba (at first 3.66 to 4.38 Å away) move by 0.2 to 0.5 Å inwards, and its 6 nearest Sn (at first 3.70 to 3.82 Å away) move about 0.15 Å outwards.", "The Sn vacancy (4+), the Sn vacancy (3+), interstitial Sn (4+), interstitial Sn (3+), Ba on Sn (6+), Ba on Sn (5+), Sn on Ba (2+) and Sn on Ba (+) are left out, since each doesn't hold that charge here, and takes electrons from the valence band or from distant atoms. The Sn vacancy (2−), the Sn vacancy (−), interstitial Sn (4−), interstitial Sn (3−), Ba on Sn (2−), Sn on Ba (4−) and Sn on Ba (3−) are left out, since each doesn't hold that charge here, and gives electrons to the conduction band or to distant atoms. Whether a defect holds a charge was tested only in PBEsol or r²SCAN, so a state that is left out might be held with the Fermi level between r²SCAN's band edge and HSE06's. The p-type limit lies beyond r²SCAN's own band edge, so such a state could pin the Fermi level sooner. A hole or an electron in a wide orbital that is made of a band's own states is taken to move with that band's edge from r²SCAN to HSE06. The formation energies above include that change, which is 0.27 eV for interstitial Sn (2+), 0.14 eV for interstitial Sn (+, spin 1/2), 0.27 eV for Ba on Sn (4+), 0.14 eV for the Ba vacancy (−, spin 1/2), −0.02 eV for Ba on Sn (−, spin 1/2) and 0.14 eV for Sn on Ba (−, spin 1/2).", "The remaining notes are on the crystal's structure and ground state.", "At its size, the gap in r²SCAN is typically 20 to 40% too narrow, by our tests, and can be under half the real one."]}, "run_times": {"this_property": ["Our DFT code, r²SCAN single point (20 atoms, 16 k-points): 16 s on 4 vCPUs (Intel Xeon 6975P-C).", "Our DFT code, r²SCAN single point (20 atoms, 50 k-points): 36 s on 4 vCPUs (Intel Xeon 6975P-C).", "Our DFT code, HSE06 single point with band energies (20 atoms, 16 k-points, bands at 4 k-points): 4.9 min on 32 vCPUs (AMD EPYC).", "Our DFT code, r²SCAN single point with band energies (20 atoms, 36 k-points, bands at 4 k-points): 48 s on 4 vCPUs (Intel Xeon 6975P-C).", "Our DFT code, r²SCAN DFPT Γ-point phonons, permittivity and Born charges with their ground state (20 atoms, 50 k-points, further k-points of its own for the field's response): 5.9 min on 16 vCPUs (AMD EPYC).", "pydefect, finite-size charge corrections, 86 runs: 2 to 3 s each on 4 vCPUs, summing to 3.3 min.", "Its runs, timed or not, include those on the perfect crystal, and any on an element, but not those behind its hull of competing phases."]}}